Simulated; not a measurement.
{"formula": "Au5Zn3In", "space_group": "P6_3/mcm", "property": "Mössbauer parameters", "of": {"nucleus": "197Au"}, "method": {"name": "r²SCAN", "program": "dft", "known_error": "Those of linear gold(I) were 11 to 38% too small, and those of square-planar gold(III) up to 1.9 mm/s off, most of all where the measured one is near zero."}, "notes": ["Spin–orbit coupling is left out, which can move the gradients at and beside Au and In. In our tests it moved some heavy elements' by next to nothing, and Bi's in Bi₂Se₃ by over half.", "The line was fitted to shifts from −1.47 to +2.45 mm/s, so one outside that range may be further off."], "caution": "Some of these results are doubtful; see the notes after them.", "structure": {"cell": {"a": 7.844, "c": 5.731}, "sites": [["Au", "4d", "1/3", "2/3", 0], ["Au", "6g", 0.3154, 0, 0.25], ["Zn", "6g", 0.642, 0, 0.25], ["In", "2b", 0, 0, 0]], "relaxed_in": "r²SCAN", "starting_structure": "a calculated one from the Alexandria database"}, "values": {"sites": {"Au1": {"isomer_shift_mm_per_s": null, "quadrupole_splitting_mm_per_s": -1.04, "Vzz_1e21_V_per_m2": -9.79, "asymmetry": 0, "Vzz_axis": "along c (towards a neighbouring Au)"}, "Au2": {"isomer_shift_mm_per_s": null, "quadrupole_splitting_mm_per_s": 0.92, "Vzz_1e21_V_per_m2": 8.59, "asymmetry": 0.22, "Vzz_axis": "along c"}}}, "ground_state": {"method": "r²SCAN", "program": "dft", "energy_above_hull_meV_per_atom": 85, "magnetic_order": "none"}, "notes_on_the_results": {"notes": ["The parameters are for atoms at rest. Velocities are for the γ ray of 77.3 keV. The splitting has the sign of eQVzz, for the ground level's tabulated quadrupole moment Q of +547 mb (Stone, IAEA, INDC(NDS)-0833, 2021). A site's number counts its element's sites in the structure's order.", "At Au1 the isomer shift comes out as −0.71 mm/s.", "At Au1, a coarser mesh of k-points changes the quadrupole splitting by 0.06 mm/s.", "At Au2 the isomer shift comes out as +2.86 mm/s.", "At Au2, a coarser mesh of k-points changes the quadrupole splitting by 0.08 mm/s.", "By Löwdin's projections in the DFT code, Au1's d orbitals hold 9.79 electrons, and dxy + dx²−y² − (dxz + dyz)/2 − dz² is +0.02, with z along the axis of Vzz; Au2's d orbitals hold 9.75 electrons, and dxy + dx²−y² − (dxz + dyz)/2 − dz² is −0.03, with z along the axis of Vzz. These counts move charge from anions to cations, so they compare only between sites with like neighbours, and to about 0.03 electron. A positive imbalance makes Vzz more positive, but uneven p orbitals, which aren't counted, often outweigh it.", "The isomer shift is against a source in Pt, from the density at the nucleus by a straight line that is fitted to the measured shifts of 12 sites. It misses those by nearly a fifth of their range, so the shift isn't given as a value."]}, "run_times": {"this_property": ["r²SCAN single point with electric field gradients (18 atoms, 704 k-points): 56 s on 4 vCPUs (Intel Xeon).", "r²SCAN single point with electric field gradients on a coarser k-mesh as a check (18 atoms, 441 k-points): 68 s on 4 vCPUs (Intel Xeon).", "r²SCAN single point (18 atoms, 441 k-points): 10 s on 16 vCPUs (AMD EPYC).", "Together these used 11 vCPU-minutes."]}}